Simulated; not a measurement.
{"formula": "CdAu2I4", "space_group": "I-4", "property": "refractive index and optical absorption", "method": {"name": "r²SCAN+rVV10 by independent particles, moved to HSE06's gap, without excitons, local fields, phonons or spin–orbit coupling", "program": "dft", "known_error": "In our tests on 54 crystals with direct gaps over 1.2 eV, it missed the refractive index measured below the gap by 3% on average, while Abbe numbers were about a quarter too high, and absorption near the edge was often only half the measured."}, "notes": ["The onsets share the error of HSE06's gap. In our tests on 31 oxides and halides of Zn, Cd, Ga, In, Ge, Sn or Sb, HSE06's gap was nearly always narrower than the measured one, by 0.55 eV on average.", "The remaining notes are on the crystal's structure and ground state.", "In our tests on compounds of Rh, Ir, Pd, Pt or Au with oxygen or a halogen, the gap in r²SCAN+rVV10 was typically 30 to 50% narrower than HSE06's, which may itself be too wide.", "With spin–orbit coupling a gap in r²SCAN+rVV10 is usually too narrow, so it needn't be nearer the real one than the gap without."], "caution": "Some of these results are doubtful; see the notes after them.", "structure": {"cell": {"a": 6.237, "c": 12.673}, "sites": [["Cd", "2a", 0, 0, 0], ["Au", "2b", 0, 0, 0.5], ["Au", "2c", 0, 0.5, 0.25], ["I", "8g", 0.229, 0.2674, 0.6348]], "relaxed_in": "r²SCAN+rVV10", "starting_structure": "a calculated one from the Open Quantum Materials Database"}, "values": {"refractive_index_at_long_wavelengths": 2.38, "electronic_permittivity": 5.68, "refractive_index_at_589_nm": 2.67, "refractive_index_at_589_nm_by_polarisation": {"across c": 2.66, "along c": 2.69}, "birefringence_at_long_wavelengths": 0.01, "birefringence_at_589_nm": 0.029, "abbe_number": null, "onset_of_direct_absorption_at_1_per_μm_eV": 1.97, "onset_above_band_gap_eV": 0.03, "onset_of_direct_absorption_at_10_per_μm_eV": 3.13, "direct_absorption_at_589_nm_per_μm": 3.1, "efficiency_of_an_ideal_solar_cell_0.5_μm_thick_by_direct_absorption_percent": 22.8}, "ground_state": {"method": "r²SCAN+rVV10", "program": "dft", "energy_above_hull_meV_per_atom": 123, "magnetic_order": "none"}, "notes_on_the_results": {"notes": ["Every transition is moved up by 0.67 eV, which makes the least direct gap 1.94 eV, as in HSE06. That is also its band gap.", "The transition across r²SCAN+rVV10's least direct gap, at Γ, is allowed: its Kane energy 2|p|²/m is 4.98 eV, as a mean over polarisations (5.0 across c and 4.9 along c). That is summed over the 3 transitions within about 0.03 eV of the lowest.", "The polarisations' onsets lie close together: their spread, from where one reaches 1 per μm to where all do, is 0.02 eV.", "Up to 9 eV, the mean ε₂, smoothed by 0.1 eV, has peaks of 4.7 at 3.6 eV and 9.9 at 7.5 eV.", "Light of 589 nm lies above the direct gap, so the index there is the real part of a complex one, which we haven't tested and which can change fast with the wavelength. The mean index rises by 0.0488 from 656 to 486 nm, for an Abbe number of 34.3, which doesn't count, since the crystal absorbs at or near those wavelengths.", "Sunlight (AM1.5G) offers 15.9 mA/cm² above the band gap of 1.94 eV, of which a film 500 nm thick on a mirror, with no reflection at its front, absorbs 15.1. With only the radiative loss of a perfect absorber with that gap, a film's efficiency would be 22.8%.", "Spin–orbit coupling, which is left out, narrows the least direct gap by 0.26 eV, and may move the onsets by as much. The absorption at 589 nm could then be much stronger."]}, "run_times": {"this_property": ["HSE06 single point with band energies (7 atoms, 75 k-points, bands at 3 k-points): 35 s on 16 vCPUs (Intel Xeon).", "r²SCAN+rVV10 single point with independent-particle optics (7 atoms, 75 k-points, 106 bands, k·p interpolation between the k-points): 2.6 min on 4 vCPUs (Intel Xeon).", "r²SCAN+rVV10 single point with independent-particle optics (7 atoms, 75 k-points, 1 k-point for the optics, 13 empty bands): 2.9 min on 4 vCPUs (Intel Xeon).", "Together these used 31 vCPU-minutes."]}}